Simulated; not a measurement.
{"formula": "NbIr2Zn", "space_group": "I4/mmm", "property": "Mössbauer parameters", "of": {"nucleus": "193Ir"}, "method": {"name": "r²SCAN", "program": "dft", "known_error": "These runs use's own PAW data, which differ from the ground state's."}, "notes": ["Spin–orbit coupling is left out, which can move the gradients at and beside Ir. In our tests it moved some heavy elements' by next to nothing, and Bi's in Bi₂Se₃ by over half."], "values": {"sites": {"Ir": {"isomer_shift_mm_per_s": 0.41, "quadrupole_splitting_mm_per_s": 1.61, "Vzz_1e21_V_per_m2": 10.4, "asymmetry": 0, "Vzz_axis": "along c"}}}, "structure": {"cell": {"a": 4.071, "c": 7.169}, "sites": [["Nb", "2a", 0, 0, 0], ["Ir", "4d", 0, 0.5, 0.25], ["Zn", "2b", 0, 0, 0.5]], "relaxed_in": "r²SCAN", "starting_structure": "a calculated one from the Alexandria database"}, "ground_state": {"method": "r²SCAN", "program": "dft", "energy_above_hull_meV_per_atom": 0, "magnetic_order": "none"}, "notes_on_the_results": {"notes": ["The parameters are for atoms at rest. Velocities are for the γ ray of 73 keV. The splitting has the sign of eQVzz, for the ground level's tabulated quadrupole moment Q of +751 mb (Stone, IAEA, INDC(NDS)-0833, 2021).", "By Löwdin's projections in the DFT code, Ir's d orbitals hold 8.10 electrons, and dxy + dx²−y² − (dxz + dyz)/2 − dz² is −0.09, with z along the axis of Vzz. These counts move charge from anions to cations, so they compare only between sites with like neighbours, and to about 0.03 electron. A positive imbalance makes Vzz more positive, but uneven p orbitals, which aren't counted, often outweigh it.", "The isomer shift is against Ir metal, from the density at the nucleus by a straight line that is fitted to the measured shifts of 7 sites. So few sites make the known error itself unsure, and five of them are complex ions, which we calculated in salts of our own choice."]}, "run_times": {"this_property": ["r²SCAN single point with electric field gradients (4 atoms, 18,000 k-points): 1.9 min on 4 vCPUs (Intel Xeon).", "r²SCAN single point with electric field gradients on a coarser k-mesh as a check (4 atoms, 6,400 k-points): 22 s on 4 vCPUs (Intel Xeon).", "r²SCAN single point (4 atoms, 3,456 k-points): 17 s on 4 vCPUs (AMD EPYC).", "Together these used 10 vCPU-minutes."]}}